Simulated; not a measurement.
{"formula": "Y3C2", "space_group": "R-3c", "property": "electric field gradients and quadrupole couplings", "method": {"name": "r²SCAN", "program": "dft", "known_error": "In our tests on 74 crystals, none a known magnet or with a U, 83 quadrupole couplings lay typically 10% from the measured ones, but small ones can be far off, and in four salts with nearly degenerate d orbitals Fe's Mössbauer splittings were mostly 1.6 to 3 times too large."}, "notes": ["The gradients are for atoms at rest. Vzz is the tensor's principal value of largest size.", "The gradients are those of the magnetic state, whose order, uneven filling of the orbitals or slight distortion can give a site a gradient or an asymmetry that the structure's symmetry forbids. Where it makes a site's atoms differ, the largest is given."], "caution": "Some of these results are doubtful; see the notes after them.", "structure": {"cell": {"a": 6.195, "c": 17.762}, "sites": [["Y", "18e", 0.3127, 0, 0.25], ["C", "12c", 0, 0, 0.1561]], "relaxed_in": "r²SCAN", "starting_structure": "a calculated one from the Alexandria database"}, "values": {"sites": {"Y": {"Vzz_1e21_V_per_m2": 14.6, "asymmetry": 0.59}, "C": {"Vzz_1e21_V_per_m2": 0.16, "asymmetry": 0.0, "Vzz_axis": "along c"}}}, "ground_state": {"method": "r²SCAN", "program": "dft", "energy_above_hull_meV_per_atom": 97, "magnetic_order": "ferromagnetic"}, "notes_on_the_results": {"notes": ["By Löwdin's projections, C's p orbital along the axis of Vzz holds 1.15 electrons, and the two across it 1.18 each on average. These counts move charge from anions to cations, so they compare only between sites with like neighbours, and to about 0.03 electron. In our tests an imbalance of under 0.2 electron followed the gradient poorly.", "At Y, a coarser mesh of k-points may change the gradient by up to a quarter, or by 0.04 × 10²¹ V/m² where it is small.", "The remaining notes are on the crystal's structure and ground state.", "Another structure of this formula, one from Alexandria in space group P-3m1, lies 87 meV per atom below the crystal.", "DFT often gives a metal weak moments that the real one lacks, so this one's may not be real."]}, "run_times": {"this_property": ["r²SCAN single point with electric field gradients, 2 runs (10 atoms, spin-polarised): 39 s (11×11×11 k-mesh) and 56 s (13×13×13 k-mesh) on 16 vCPUs (AMD EPYC).", "r²SCAN single point (10 atoms, 448 k-points, spin-polarised): 20 s on 16 vCPUs (AMD EPYC).", "Together these used 31 vCPU-minutes."]}}